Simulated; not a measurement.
{"formula": "AgAl", "space_group": "P4/nmm", "property": "orbital make-up of the electronic states", "method": {"name": "r²SCAN, with Löwdin's projections of the states", "program": "our DFT code", "known_error": "In our tests on 61 crystals, our DFT code and VASP agreed within 0.05 eV on a centre and 1 point on a share nine times in ten, but another choice of orbitals often changes a share by 10 to 60% of itself, and typically moves a centre by 0.1 eV, or by 0.3 for an early metal's d and 0.7 for a metal's p."}, "notes": ["Our DFT code projects the states on free atoms' orbitals, made orthogonal by Löwdin's method, and our own script averages over energy, so counts and shares are approximate.", "A shell's centre is the mean energy of the middle 80% of its filled states, over all its element's atoms, and its marks are the means around their 10% and 90% points. Its count includes its share of the bonds, so a formally empty shell has one too.", "Energies are from the Fermi level, and states are counted down to −12 eV, or −17 for Al 3p. A shell may have gaps between its marks, so its centre is a mean and needn't be a level. Weight in a distant band can pull a mark far out, and the centre too.", "Densities of states are of both spins, and are converged to about 5%, except beside narrow peaks and in dips. Those at the Fermi level are averaged over about 0.1 eV, so beside a steep edge they take in its tail.", "The rest of the states lies in shells that aren't named, such as most elements' outer s, or in no orbital, as between the atoms. Most metals' empty p shells aren't projected on, so their neighbours' counts and shares take in part of that weight."], "structure": {"origin_choice": 2, "cell": {"a": 3.447, "c": 5.548}, "sites": [["Ag", "2c", 0.25, 0.25, 0.142], ["Al", "2c", 0.25, 0.25, 0.6339]], "relaxed_in": "r²SCAN", "starting_structure": "a calculated one from the Alexandria database"}, "values": {"filled_shells": {"Ag 4d": {"electrons_per_atom": 9.7, "centre_eV": -6.05, "lower_mark_eV": -7.2, "upper_mark_eV": -4.8}, "Al 3p": {"electrons_per_atom": 2.4, "centre_eV": -4.29, "lower_mark_eV": -8.3, "upper_mark_eV": -1.0}}, "states_at_the_fermi_level_per_eV_per_atom": 0.24, "mean_states_per_eV_per_atom_in_ranges_from_the_fermi_level": {"−1.5 to 0 eV": 0.23, "−0.3 to 0 eV": 0.21, "0 to 0.3 eV": 0.28, "0 to 1.5 eV": 0.31}, "shares_at_the_fermi_level_percent": {"Al 3p": 52, "Ag 4d": 12, "the rest": 37}, "states_at_the_fermi_level_per_eV_per_atom_of_its_element": {"Ag 4d": 0.057, "Al 3p": 0.25}}, "ground_state": {"method": "r²SCAN", "program": "our DFT code", "energy_above_hull_meV_per_atom": 17, "magnetic_order": "none"}, "notes_on_the_results": {"notes": ["Within 1.5 eV of the Fermi level the density of states, per eV and atom and averaged over about 0.1 eV, is highest (0.42) at the upper end of that range. Within 1.5 eV of the Fermi level it is lowest (0.18) at −0.65 eV.", "The remaining notes are on the crystal's structure and ground state.", "Another structure of this formula, one from Alexandria in space group Pmmn, lies 17 meV per atom below the crystal."]}, "run_times": {"this_property": ["Our DFT code, r²SCAN single point with density of states (4 atoms, 700 k-points, 4,332-point k-mesh for the density of states): 40 s on 4 vCPUs (Intel Xeon)."]}}